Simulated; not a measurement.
{"material": "amorphous In₅₉Hf₃₀Sn₁₁ oxide", "nominal_atomic_percent": {"Hf": 11.09, "In": 21.81, "O": 63.03, "Sn": 4.07}, "how_its_cells_were_made": "The learned potential PET-MAD-S 1.6 cooled 6 melts of about 100 atoms (starting temperature 3900 to 4500 K) at 92 to 260 K/ps, with its pressure corrected to DFT's, to 45% of their starting temperature, and then to 300 K in a few ps. VASP, in r²SCAN+rVV10 without spin, then relaxed each glass's atoms and volume at 0 K. Springs kept the hot anions from pairing. So fast a quench leaves more disorder than a real glass has, and the composition may really crystallise or unmix.", "cell": "Number 1 of 6. One cell's values scatter about the glass's.", "atoms_in_the_cell": {"Hf": 11, "In": 22, "O": 63, "Sn": 4}, "structure": {"method": "A learned potential's quench, last relaxed in r²SCAN+rVV10 by our DFT code.", "cubic_cell_side_angstrom": 10.875, "positions_angstrom": {"Hf": [[0.18, 0.53, 4.34], [7.48, 7.91, 6.84], [0.54, 1.04, 1.35], [5.86, 0.73, 8.49], [3.22, 6.01, 10.4], [8.78, 5.57, 8.92], [2.01, 8.21, 5.18], [0.61, 5.47, 4.15], [1.39, 0.6, 9.11], [6.41, 3.9, 10.39], [5.73, 2.84, 5.76]], "In": [[9.27, 0.13, 7.55], [5.47, 8.34, 4.36], [4.04, 5.75, 2.87], [1.78, 8.63, 1.74], [1.03, 5.97, 7.47], [4.41, 5.88, 6.6], [3.8, 8.83, 8.37], [7.57, 6.52, 1.96], [2.78, 3.01, 4.45], [8.08, 5.18, 5.17], [10.74, 6.05, 0.67], [9.28, 3.47, 2.42], [3.19, 0.26, 6.25], [3.92, 0.28, 3.16], [5.32, 8.92, 1.15], [3.9, 1.95, 0.15], [0.02, 3.02, 6.52], [9.28, 9.37, 1.68], [9.64, 8.42, 4.74], [0.42, 3.42, 9.77], [0.5, 8.53, 9.58], [8.65, 1.69, 10.38]], "O": [[8.15, 7.8, 8.82], [5.42, 9.53, 9.79], [2.57, 7.45, 6.94], [1.58, 1.58, 5.55], [5.49, 7.51, 7.66], [4.84, 3.95, 3.89], [8.98, 9.16, 6.59], [4.7, 1.86, 2.0], [4.3, 1.47, 4.95], [9.52, 0.25, 0.74], [1.99, 1.24, 2.98], [9.88, 1.27, 5.93], [5.95, 1.87, 10.26], [1.36, 10.41, 10.82], [3.54, 9.72, 1.68], [10.4, 1.63, 8.97], [3.09, 5.31, 8.28], [8.47, 6.08, 7.01], [2.25, 4.62, 3.31], [3.99, 6.86, 4.78], [8.95, 10.38, 3.94], [0.16, 6.94, 5.62], [9.14, 7.69, 2.83], [8.72, 5.81, 0.23], [10.28, 2.78, 0.61], [2.81, 6.67, 1.38], [0.03, 8.1, 0.7], [4.18, 3.96, 10.12], [2.47, 7.75, 9.65], [1.67, 2.63, 8.13], [4.8, 10.39, 7.33], [6.27, 4.73, 6.09], [6.88, 1.17, 6.44], [7.5, 7.2, 4.91], [0.38, 10.14, 2.54], [7.78, 0.36, 8.95], [2.22, 10.16, 7.78], [9.87, 4.18, 4.83], [5.45, 2.65, 7.82], [7.63, 4.71, 3.12], [6.66, 5.63, 9.35], [10.76, 10.11, 8.6], [5.63, 4.74, 1.27], [7.59, 2.89, 1.15], [4.89, 7.12, 10.76], [1.44, 7.36, 3.49], [6.96, 2.14, 4.08], [7.32, 8.35, 0.71], [3.63, 1.24, 9.06], [3.41, 9.63, 4.7], [10.35, 1.83, 3.02], [10.63, 6.67, 9.06], [1.41, 5.05, 10.59], [1.37, 4.54, 5.85], [8.18, 3.59, 9.43], [5.91, 10.2, 3.21], [6.54, 9.42, 5.71], [5.6, 7.26, 2.59], [10.42, 4.4, 8.07], [10.46, 5.17, 2.47], [1.8, 2.02, 10.87], [0.59, 9.61, 5.21], [3.83, 3.74, 6.26]], "Sn": [[6.14, 3.22, 2.55], [6.45, 7.67, 9.72], [7.2, 0.16, 4.67], [3.54, 3.27, 8.24]]}}, "density": {"method": "The volume that VASP's r²SCAN+rVV10 gave after the learned potential's quench.", "known_error": "It was 4% from the measured density (root mean square) in 45 oxide glasses and dense films.", "g_per_cm3": 7.71}, "thermal_conductivity": {"method": "Calculated by the harmonic theory of Allen and Feldman, in r²SCAN+rVV10 without spin, by our plane-wave PAW DFT code. That relaxed the cell's atoms again at its volume, to 0.003 eV/Å, and found its force constants by perturbation theory, at 500 eV and Γ. They were interpolated to 4×4×4 wavevectors, with the long-ranged forces of the Born charges. A mode's diffusivity sums its couplings to the others by the heat flux, and we gave that sum's delta function a Gaussian's standard deviation of 1 meV, which is four spacings of the lower half of the modes. The modes have Bose–Einstein statistics, and the structure is frozen at every temperature. Anharmonicity, the long free paths of sound waves, any electrons' heat and a film's interfaces are left out.", "known_error": "It usually reads low, and it failed its check on films. For about 55 bulk oxide glasses at room temperature, it gave a median 0.8 of the measured value, and 0.65 to 1.1 for eight in ten. About a quarter of those were measured as diffusivities, which we multiplied by our own heat capacities. For 19 oxide and nitride films the median was 0.8 too, but that range was 0.5 to 1.6, and it predicted the changes between one laboratory's films no better than assuming none. In–Zn and In–Ga–Zn oxides read 0.45 to 0.75, and no oxide of Hf or Zr could be checked. Other temperatures are nearly unchecked, and the cold values can be much lower still, as Si₃N₄'s was at 100 K.", "cautions": ["Some of these results are doubtful; see the notes after them."], "at_300_k_w_per_m_k": 0.809, "along_x_y_and_z_at_300_k_w_per_m_k": [0.749, 0.841, 0.836], "by_temperature_w_per_m_k": {"100 K": 0.431, "150 K": 0.578, "200 K": 0.683, "250 K": 0.757, "300 K": 0.809, "400 K": 0.871, "500 K": 0.904, "600 K": 0.924}, "notes_on_the_results": {"cautions": ["In this cell, the Bragg reflections are near or over our limit for a glass, so there may be some crystalline order."]}}, "dielectric_response": {"method": "Perturbation theory in r²SCAN+rVV10 by our DFT code, on a shifted 2×2×2 mesh, with the ions' part from the harmonic modes at Γ. One soft mode can dominate that part in a cell.", "known_error": "These weren't themselves checked against measurements. In 356 oxide cells both constants were a median 2% above those of a method in VASP, whose static constant erred by about 25% against measured oxides. That one was 1.6 to 1.8 times too high for five of nine films with much La or Zr, and only 0.4 to 0.6 of the four highest measured constants, those of Nb₂O₅, SrTa₂O₆, LaLuO₃ and a bismuth borate.", "electronic_dielectric_constant": 4.4, "static_dielectric_constant": 18.0, "mean_born_charges_e": {"Hf": 4.75, "In": 3.36, "O": -2.26, "Sn": 4.02}}, "notes_on_the_results": {"remarks": ["1 of the 6 melts showed Bragg peaks at first, and ended amorphous only when cooled again, faster."]}, "run_times": ["r²SCAN+rVV10 relaxation, perturbation theory with a field and Allen–Feldman sums in our DFT code (100 atoms): 693 s on 16 vCPUs (AMD EPYC)."]}